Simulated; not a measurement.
{"formula": "HfSiO4", "space_group": "I4_1/a", "property": "electric field gradients and quadrupole couplings", "method": {"name": "r²SCAN", "program": "dft", "known_error": "In our tests on 74 crystals, 83 quadrupole couplings of various elements lay typically 10% from the measured ones, and within 25% four times in five, though small ones can be far off."}, "notes": ["The gradients are for atoms at rest. Vzz is the tensor's principal value of largest size. A coupling is the size of eQVzz/h, for the isotope's tabulated quadrupole moment Q (Stone, IAEA, INDC(NDS)-0833, 2021).", "Spin–orbit coupling is left out, which can move the gradients at and beside Hf. In our tests it moved some heavy elements' by next to nothing, and Bi's in Bi₂Se₃ by over half.", "The remaining notes are on the crystal's structure and ground state.", "The gap in r²SCAN is typically 20 to 30% too narrow, by our tests."], "caution": "Some of these results are doubtful; see the notes after them.", "values": {"sites": {"Hf": {"Vzz_1e21_V_per_m2": 2.6, "asymmetry": 0.0, "isotope": "177Hf", "quadrupole_coupling_size_MHz": 212, "highest_NQR_line_MHz": 45.4}, "Si": {"Vzz_1e21_V_per_m2": 3.34, "asymmetry": 0.0}, "O": {"Vzz_1e21_V_per_m2": 6.42, "asymmetry": 0.94, "Vzz_axis": "towards a neighbouring Si", "isotope": "17O", "quadrupole_coupling_size_MHz": 3.97, "highest_NQR_line_MHz": 1.06}}}, "structure": {"origin_choice": 2, "cell": {"a": 4.72, "c": 10.461}, "sites": [["Hf", "4a", 0, 0.25, 0.125], ["Si", "4b", 0, 0.25, 0.625], ["O", "16f", 0.1577, 0.0103, 0.2975]], "relaxed_in": "r²SCAN", "starting_structure": "a calculated one from the Alexandria database"}, "ground_state": {"method": "r²SCAN", "program": "dft", "energy_above_hull_meV_per_atom": 71, "magnetic_order": "none"}, "notes_on_the_results": {"notes": ["By Löwdin's projections, O's p orbital along the axis of Vzz holds 1.61 electrons, and the two across it 1.75 each on average. These counts move charge from anions to cations, so they compare only between sites with like neighbours, and to about 0.03 electron. In our tests an imbalance of under 0.2 electron followed the gradient poorly.", "Where the asymmetry is near 1, Vzz's sign and axis say little.", "The remaining notes are on the crystal's structure and ground state.", "The crystal lies 71 meV per atom above another structure of this formula, a measured one (COD 9000852) in space group I4_1/amd."]}, "run_times": {"this_property": ["r²SCAN single point with electric field gradients (12 atoms, 432 k-points): 11 s on 4 vCPUs (AMD EPYC).", "r²SCAN single point (12 atoms, 432 k-points): 15 s on 4 vCPUs (AMD EPYC).", "Together these used 1.7 vCPU-minutes."]}}